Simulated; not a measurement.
{"formula": "C12H12I3N2Sb", "space_group": "P-1", "property": "orbital make-up of the electronic states", "method": {"name": "r²SCAN+rVV10, with Löwdin's projections of the states", "program": "our DFT code", "known_error": "In our tests on 61 crystals, our DFT code and VASP agreed within 0.05 eV on a centre and 1 point on a share nine times in ten, but another choice of orbitals often changes a share by 10 to 60% of itself, and typically moves a centre by 0.1 eV, or by 0.3 for an early metal's d and 0.7 for a metal's p."}, "notes": ["Our DFT code projects the states on free atoms' orbitals, made orthogonal by Löwdin's method, and our own script averages over energy, so counts and shares are approximate.", "A shell's centre is the mean energy of the middle 80% of its filled states, over all its element's atoms, and its marks are the means around their 10% and 90% points. Its count includes its share of the bonds, so a formally empty shell has one too.", "Energies are from the valence-band top, and states are counted down to −12 eV, or −17 for Sb 5s. A shell may have gaps between its marks, so its centre is a mean and needn't be a level. Weight in a distant band can pull a mark far out, and the centre too.", "The shares of the highest filled and the lowest empty state are means over any states that are degenerate with them. Those within 0.3 eV can differ, since a flatter band nearby can outweigh that state.", "The rest of the states lies in shells that aren't named, such as most elements' outer s, or in no orbital, as between the atoms.", "These states are calculated without spin–orbit coupling, which would split I 5p and Sb 5p.", "The remaining notes are on the crystal's structure and ground state.", "The gap in r²SCAN+rVV10 is typically 20 to 30% too narrow, by our tests.", "With spin–orbit coupling a gap in r²SCAN+rVV10 is usually too narrow, so it needn't be nearer the real one than the gap without."], "caution": "Some of these results are doubtful; see the notes after them.", "values": {"filled_shells": {"N 2p": {"electrons_per_atom": 3.5, "centre_eV": -5.3, "lower_mark_eV": -10.3, "upper_mark_eV": -2.2}, "H 1s": {"electrons_per_atom": 0.7, "centre_eV": -6.26, "lower_mark_eV": -10.3, "upper_mark_eV": -3.6}, "C 2p": {"electrons_per_atom": 2.8, "centre_eV": -5.55, "lower_mark_eV": -9.7, "upper_mark_eV": -2.2}, "Sb 5s": {"electrons_per_atom": 1.9, "centre_eV": -7.87, "lower_mark_eV": -12.1, "upper_mark_eV": -0.4}, "Sb 5p": {"electrons_per_atom": 2.1, "centre_eV": -3.57, "lower_mark_eV": -7.6, "upper_mark_eV": -2.3}, "I 5p": {"electrons_per_atom": 5.4, "centre_eV": -1.49, "lower_mark_eV": -3.3, "upper_mark_eV": -0.5}}, "shares_within_0.3_eV_of_the_valence_band_top_percent": {"I 5p": 69, "Sb 5s": 16, "N 2p": 7, "C 2p": 3, "Sb 5p": 1, "H 1s": 1, "the rest": 3}, "shares_within_0.3_eV_of_the_conduction_band_bottom_percent": {"C 2p": 50, "N 2p": 15, "Sb 5p": 15, "I 5p": 11, "H 1s": 2, "the rest": 7}, "shares_of_the_highest_filled_state_percent": {"I 5p": 67, "Sb 5s": 16, "N 2p": 7, "C 2p": 4, "Sb 5p": 2, "H 1s": 1, "the rest": 3}, "shares_of_the_lowest_empty_state_percent": {"C 2p": 47, "Sb 5p": 16, "I 5p": 14, "N 2p": 13, "H 1s": 2, "Sb 5s": 1, "the rest": 7}}, "structure": {"cell": {"a": 9.054, "b": 9.932, "c": 10.985, "alpha": 63.76, "beta": 73.96, "gamma": 85.38}, "sites": [["N", "2i", 0.122, 0.1317, 0.1912], ["N", "2i", 0.2636, 0.2492, 0.7146], ["H", "2i", 0.028, 0.6964, 0.8542], ["H", "2i", 0.099, 0.4075, 0.7021], ["H", "2i", 0.153, 0.4934, 0.1253], ["H", "2i", 0.2861, 0.9738, 0.2324], ["H", "2i", 0.2762, 0.6025, 0.677], ["H", "2i", 0.3007, 0.4533, 0.3611], ["H", "2i", 0.3657, 0.7121, 0.3017], ["H", "2i", 0.4243, 0.5571, 0.1012], ["H", "2i", 0.4417, 0.1055, 0.7225], ["H", "2i", 0.4393, 0.3147, 0.3908], ["H", "2i", 0.4404, 0.5851, 0.867], ["H", "2i", 0.48, 0.1493, 0.2165], ["C", "2i", 0.0861, 0.2746, 0.1601], ["C", "2i", 0.1872, 0.3792, 0.1491], ["C", "2i", 0.2183, 0.3853, 0.7023], ["C", "2i", 0.2617, 0.09, 0.2088], ["C", "2i", 0.3177, 0.493, 0.6885], ["C", "2i", 0.3315, 0.3358, 0.1716], ["C", "2i", 0.3687, 0.1881, 0.1997], ["C", "2i", 0.4102, 0.2165, 0.7135], ["C", "2i", 0.4193, 0.4296, 0.3203], ["C", "2i", 0.4412, 0.4411, 0.1713], ["C", "2i", 0.4708, 0.4604, 0.6873], ["C", "2i", 0.4838, 0.6817, 0.2999], ["Sb", "2i", 0.0675, 0.0565, 0.7697], ["I", "2i", 0.0319, 0.7289, 0.4655], ["I", "2i", 0.1985, 0.8299, 0.0312], ["I", "2i", 0.2866, 0.9445, 0.6008]], "relaxed_in": "r²SCAN+rVV10", "starting_structure": "a measured one from the Crystallography Open Database"}, "ground_state": {"method": "r²SCAN+rVV10", "program": "our DFT code", "energy_above_hull_meV_per_atom": 182, "magnetic_order": "none"}, "notes_on_the_results": {"notes": ["What a shell has below the lowest energy that is counted, as in the 2s bands of N, O and F, is left out, so its count can be short. That limit may run through a band here, so the marks and centres of N 2p and H 1s may depend on it.", "The remaining notes are on the crystal's structure and ground state.", "The ground state's band edges weren't searched for again with spin–orbit coupling, so its gap with that may be too wide."]}, "run_times": {"this_property": ["Our DFT code, r²SCAN+rVV10 single point with density of states (60 atoms, 3×3×3 k-mesh, 294-point k-mesh for the density of states): 4.6 min on 16 vCPUs (AMD EPYC)."]}}